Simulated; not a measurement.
{"formula": "In2ThBr6", "space_group": "C2/c", "property": "band gap under pressure", "method": {"name": "r²SCAN+rVV10, from cells of slightly less and more volume with the shape and atoms relaxed, at 0 K", "program": "dft", "known_error": "In our tests of r²SCAN on nine mostly stiff crystals without moments, the gap's dE/d ln V was on average 1.0 eV from the measured one and its dE/dP 7 meV per GPa, though a soft crystal's error per GPa can be many times that."}, "notes": ["The slopes leave out spin–orbit coupling, which can change them.", "The remaining notes are on the crystal's structure and ground state.", "The gap of a halide in r²SCAN+rVV10 is typically 25 to 35% too narrow, by our tests."], "caution": "Some of these results are doubtful; see the notes after them.", "structure": {"cell": {"a": 8.81, "b": 14.362, "c": 9.014, "beta": 92.97}, "sites": [["In", "8f", 0.0038, 0.1522, 0.0067], ["Th", "4e", 0, 0.441, 0.25], ["Br", "8f", 0.037, 0.3832, 0.9437], ["Br", "8f", 0.1931, 0.0077, 0.2753], ["Br", "8f", 0.2023, 0.2745, 0.2858]], "relaxed_in": "r²SCAN+rVV10", "starting_structure": "a calculated one from the Materials Project"}, "values": {"gap_slope_with_pressure_meV_per_GPa": -67.0, "gap_slope_with_log_volume_eV": 1.4, "least_direct_gap_slope_with_log_volume_eV": null, "hydrostatic_bulk_modulus_GPa": 20.9}, "ground_state": {"method": "r²SCAN+rVV10", "program": "dft", "energy_above_hull_meV_per_atom": 0, "band_gap_eV": 2.91, "band_gap_with_spin_orbit_eV": 2.88, "magnetic_order": "none"}, "notes_on_the_results": {"notes": ["With 2% less and more volume (steps of 0.02 in ln V), and the shape and atoms relaxed, the pressure changes by +0.45 and −0.39 GPa, which is a bulk modulus of 20.9 GPa. Each 1% of volume changes a by 0.46%, b by 0.30% and c by 0.25%, and the angles too.", "The r²SCAN+rVV10 gap changes by −29 meV when squeezed and by +27 meV when stretched, so dE/d ln V is 1.40 eV and dE/dP is −67.0 meV per GPa.", "The least direct gap changes by −37 meV when squeezed and by +28 meV when stretched. Those make no single slope. The squeezed side alone gives a dE/d ln V of 1.87 eV and the stretched side 1.42, and neither counts as a result.", "The remaining notes are on the crystal's structure and ground state.", "Learned potentials relaxed some other structures of this formula and put them higher, and DFT didn't calculate them, so one may still be lower."]}, "run_times": {"this_property": ["r²SCAN+rVV10 relaxation in a fixed cell, 9 runs (18 atoms, 72 k-points): from 13 s (1 step) to 71 s (8 steps) on 16 vCPUs (AMD EPYC), summing to 4.9 min.", "r²SCAN+rVV10 single point with band energies, 3 runs (18 atoms, 16 k-points, bands at 26 k-points): 9 to 12 s each on 16 vCPUs (AMD EPYC), summing to 32 s.", "Together these used 87 vCPU-minutes."]}}